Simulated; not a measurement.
{"series": "The residual resistivity of RuAl (CsCl type) with O between the sites", "what_changes": "their number", "about": "These values are gathered from the members' own records, and the series may have further members that aren't given here. A pair of members is compared in the methods that have both. The methods disagree on it if two put it in opposite orders, each by more than any stated margin, and it's otherwise too close to tell if one is within that margin. Signs are counted likewise. A percentage is null where the mean size is within the margin. Agreement between methods doesn't show that they're right.", "quantities": [{"quantity": "the residual resistivity, in µΩ·cm", "methods_and_checks": ["The Kubo–Greenwood formula on plane-wave DFT in VASP, with our own extrapolation from an added scattering rate η to none, in three random supercells of about 200 sites, with their atoms at rest after relaxations by a learned potential and then PBEsol. That potential alone chose the place between the sites. The cells' scatter leaves a value unsure by several per cent or more, in all the methods alike, so close members' order is unsure. We didn't calculate whether a crystal would hold so much disorder. We compared about 680 of our results with about 3 defects for each 100 sites, in PBEsol, with the dilute limit by another method and program, which they needn't match exactly. In hosts with ample carriers, about 530 defects with no spin gave a median of 0.99 times that limit, with four fifths between 0.78 and 1.22 times, and all between 0.3 and 2.5. Another 70 weak scatterers, whose limit is under 5 µΩ·cm, gave 0.8 to 2.3 times, and 34 that were run with spin 0.2 to 1.9. In semimetals and other hosts with few carriers, 46 gave 0.1 to 3.3 times. That leaves out the cases that we call unresolved and ten whose guests lay in another place, and no larger amount was compared. The functionals share these errors, so their spread is no bound on them. This method narrowly passed its lab check on crystals. r²SCAN (or PBEsol, for three with moments) was off by a factor of 1.32 on average, where our limit for passing is 1.35, against the measured residual resistivities of 21 crystals with 2 to 26% of vacancies or solutes. It gave 0.6 to 1.3 times the measured value, but 3.5 times for one nitride whose perfect crystal is unstable. It put in the right order all ten pairs that differ only in amount, and whose measured values differ by over 20%. None had interstitials or exchanged atoms, and none was of NiAl, TiN, Ru, Mo, Rh or Ir."], "members": [{"member": "2.8 for each 100 of all its sites", "r²SCAN": 13.7, "PBEsol": 13.8, "LDA": 13.9}, {"member": "6.1 for each 100 of all its sites", "r²SCAN": 44.6, "PBEsol": 43.3, "LDA": 43.4}, {"member": "11.8 for each 100 of all its sites", "note": "In r²SCAN, PBEsol and LDA the cells differ so much that the value is over 15% unsure.", "r²SCAN": 180.0, "PBEsol": 157.0, "LDA": 157.0}], "agreement": {"margin": 2.0, "all methods": {"on_each_member's_sign": {"agree": 3, "disagree": 0}, "on_each_pair's_order": {"agree": 3, "disagree": 0}}, "PBEsol against r²SCAN": {"on_each_member's_sign": {"agree": 3, "disagree": 0}, "on_each_pair's_order": {"agree": 3, "disagree": 0}, "mean_difference": -8.07, "mean_absolute_difference_as_percent_of_the_mean_size": 10.2, "mean_absolute_difference_in_changes_between_members_as_percent_of_their_mean_size": 13.9}, "LDA against r²SCAN": {"on_each_member's_sign": {"agree": 3, "disagree": 0}, "on_each_pair's_order": {"agree": 3, "disagree": 0}, "mean_difference": -8.0, "mean_absolute_difference_as_percent_of_the_mean_size": 10.2, "mean_absolute_difference_in_changes_between_members_as_percent_of_their_mean_size": 14.0}}}]}